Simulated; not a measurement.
{"conductor": "Ru (hcp)", "boundary": "Σ7 (21-30)[0001] symmetric tilt boundary", "disorientation_deg": 21.8, "series": ["The resistance of grain boundaries in Ru (hcp): symmetric tilt about [0001]", "The resistance of grain boundaries in Ru (hcp): twins by 180° about the boundary's normal", "The resistance of the Σ7 (21-30)[0001] symmetric tilt boundary in hcp conductors"], "method": "Landauer transmission at zero bias between two semi-infinite perfect crystals, from plane-wave PAW DFT in our DFT code, in r²SCAN, PBEsol and LAK (the meta-GGA of Lebeda, Aschebrock and Kümmel), all on one structure. The junction's potential comes from a slab of 109 atoms, with about 15 Å or more of each crystal, k-points that span 38 Å or more, a Gaussian smearing of 0.1 eV and no search for lower electronic states. The program then solved that slab again with Fermi–Dirac occupations at 300 K, on k-points that it chose for an error of 1% in the resistance (216 inequivalent ones in r²SCAN, where the table of runs counts the first run's). Each crystal's potential comes from a bulk run of its own. The plane waves fade out smoothly around 450 eV in r²SCAN, 360 eV in PBEsol and 570 eV in LAK. The conductance per area, G, is averaged over the electrons' energies at 300 K, with the atoms at rest, and is summed over 536 inequivalent k-points in r²SCAN, which the program refined. With G₁ and G₂ the perfect crystals' ballistic conductances, the specific resistance is 1/G − (1/G₁ + 1/G₂)/2, a formula that takes the arriving electrons' directions to be randomised. 1 fΩ m² is 10⁻¹⁵ Ω m².", "structure_found_by": "The clean boundary is flat, ordered and at 0 K. 1,330 trials on interatomic potentials, ranked by the learned potential PET-MAD, proposed its forms. r²SCAN relaxed the best in a periodic bicrystal, whose boundaries are about 12 Å apart, and this is the lowest that ended soundly, or the simplest that ties with it. It was then set between two perfect crystals at r²SCAN's lattice, which were held at the offset of that bicrystal's grains, and r²SCAN relaxed the 18 Å between them again, in a slab with about 7 Å or more of each.", "tests": "On 15 ordered grain boundaries in 11 conductors, 25 Å of each crystal in the slab changed the resistance by at most 0.5%. Relaxing a region about 10 Å thicker around each of those boundaries changed its resistance by at most 2%. As a second code, SIESTA with TBtrans repeated 200 of our smaller ordered boundaries in PBEsol, on the same structures and by the same formula. Of those, 95 had a guest, and 183 were drawn at random. It gave no result on 2 more. Our DFT code's whole resistance differed from SIESTA's by a median 1.3%, and by at most 20%.", "lab_check": "This method missed its lab check. As a share of what measured polycrystals show for each boundary crossed, which is itself uncertain by up to twofold, the median resistance of clean coincidence boundaries was about 90% in Al, 20% in Cu and 20% in Ni. Against less certain measurements it was about 50% in Au and 80% in Mo. Aluminium's coherent twin resisted 9 times as much as in its one measurement, in each of two programs. Earlier studies by this method missed too, as real boundaries in bulk metals resisted more than the calculated ones.", "results": {"r²SCAN": {"specific_resistance_fOhm_m2": 0.577, "conductance_per_fOhm_m2": 0.7939, "perfect_crystal's_ballistic_conductance_per_fOhm_m2": 1.46, "percent_of_channels_reflected": 45.8, "program's_estimate_of_the_k_sum's_error_in_the_conductance_percent": 0.7}, "PBEsol": {"specific_resistance_fOhm_m2": 0.58, "conductance_per_fOhm_m2": 0.7896, "perfect_crystal's_ballistic_conductance_per_fOhm_m2": 1.46, "percent_of_channels_reflected": 45.8, "program's_estimate_of_the_k_sum's_error_in_the_conductance_percent": 0.8}, "LAK": {"specific_resistance_fOhm_m2": 0.579, "conductance_per_fOhm_m2": 0.7924, "perfect_crystal's_ballistic_conductance_per_fOhm_m2": 1.46, "percent_of_channels_reflected": 45.9, "program's_estimate_of_the_k_sum's_error_in_the_conductance_percent": 0.7}}, "range_across_methods_as_percent_of_their_mean": 0.6, "resistivity_that_one_such_boundary_across_a_line_every_10_nm_would_add_uOhm_cm": {"r²SCAN": 5.77, "PBEsol": 5.8, "LAK": 5.79}, "copper_calculated_likewise": {"boundary": "Σ5 (210)[001] symmetric tilt boundary", "specific_resistance_fOhm_m2": {"r²SCAN": 0.142, "PBEsol": 0.14, "LAK": 0.146}, "this_boundary's_over_that": {"r²SCAN": 4.1, "PBEsol": 4.1, "LAK": 4.0}}, "the_boundary": {"about": "In r²SCAN, for the clean boundary in the periodic bicrystal. A bond joins atoms within 3.24 Å. An atom is disturbed if its neighbours lie, as a root mean square, over a tenth of the shortest bond from their places in either grain.", "lattice_constants_A": [2.704, 2.704, 4.262], "energy_J_m2": 1.841, "excess_volume_A3_per_A2": 0.29, "repeat's_area_A2": 30.5, "the_boundary's_plane_is": "no mirror or glide plane", "disturbed_atoms_per_nm2": 32.8, "net_bonds_missing_per_nm2": 9.8, "shortest_distances_A": {"bicrystal": {"Ru–Ru": 2.38}, "bulk": {"Ru–Ru": 2.64}}}, "its_electrons": {"method": "r²SCAN", "percent_reflected_at_0.15_eV_below_the_Fermi_level_at_it_and_0.15_eV_above": [46, 46, 46], "least_and_most_Bader_charge_e": {"between_the_crystals": {"Ru": [-0.03, 0.02]}, "in_the_lower_crystal": {"Ru": 0.0}}}, "structure": {"repeat_in_the_plane_A": [[4.2623, 0.0, 0.0], [0.0, 7.1544, 0.0]], "lower_crystal": {"fills_the_heights_below_A": 3.176, "vectors_A": [[4.2623, 0.0, 0.0], [0.0, 7.1544, 0.0], [0.0, -2.5551, 0.8851]], "atoms_A": [["Ru", 1.066, 1.733, 5.684], ["Ru", 3.197, 3.266, 5.979]]}, "atoms_between_A": [["Ru", 3.197, 3.772, 3.324], ["Ru", 1.066, 6.839, 3.907], ["Ru", 3.197, 1.218, 4.21], ["Ru", 1.066, 4.28, 4.801], ["Ru", 3.197, 5.824, 5.079], ["Ru", 1.066, 1.719, 5.701], ["Ru", 3.197, 3.251, 5.988], ["Ru", 1.066, 6.338, 6.54], ["Ru", 3.197, 0.708, 6.907], ["Ru", 1.066, 3.771, 7.451], ["Ru", 3.197, 5.307, 7.685], ["Ru", 1.066, 1.232, 8.382], ["Ru", 3.197, 2.757, 8.682], ["Ru", 1.066, 5.821, 9.112], ["Ru", 3.197, 0.19, 9.546], ["Ru", 1.066, 3.242, 10.167], ["Ru", 3.197, 4.811, 10.275], ["Ru", 1.066, 0.699, 11.182], ["Ru", 3.197, 2.159, 11.432], ["Ru", 1.066, 5.492, 11.638], ["Ru", 3.197, 4.437, 12.802], ["Ru", 1.066, 2.836, 12.836], ["Ru", 3.197, 7.017, 13.248], ["Ru", 1.066, 5.46, 14.017], ["Ru", 3.197, 2.339, 14.314], ["Ru", 1.066, 0.851, 14.592], ["Ru", 3.197, 4.916, 15.368], ["Ru", 1.066, 3.364, 15.542], ["Ru", 3.197, 0.309, 16.088], ["Ru", 1.066, 5.947, 16.526], ["Ru", 3.197, 2.862, 17.021], ["Ru", 1.066, 1.321, 17.303], ["Ru", 3.197, 5.426, 17.963], ["Ru", 1.066, 3.887, 18.224], ["Ru", 3.197, 0.819, 18.792], ["Ru", 1.066, 6.446, 19.127], ["Ru", 3.197, 3.368, 19.686], ["Ru", 1.066, 1.836, 19.982], ["Ru", 3.197, 5.931, 20.593], ["Ru", 1.066, 4.392, 20.872], ["Ru", 3.197, 1.329, 21.466]], "upper_crystal": {"fills_the_heights_above_A": 21.613, "vectors_A": [[-4.2623, 0.0, 0.0], [0.0, -7.1544, 0.0], [0.0, 2.5551, 0.8851]], "atoms_A": [["Ru", 3.197, 5.422, 17.925], ["Ru", 1.066, 3.889, 18.221]]}}, "run_times": ["r²SCAN relaxation between two leads, in our DFT code (73 atoms): 12 s on one H200.", "r²SCAN transmission in our DFT code (109 atoms): 282 s on one H200.", "PBEsol transmission in our DFT code (109 atoms): 206 s on one H200.", "LAK transmission in our DFT code (109 atoms): 364 s on one H200."]}